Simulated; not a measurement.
{"formula": "Ti3O3N2", "space_group": "Cmc2_1", "property": "relaxed structure and formation energy", "method": {"name": "r²SCAN", "program": "dft", "known_error": "On oxides and halides in our tests, it missed measured formation enthalpies by 0.07 eV per atom and volumes by 1% on average. Its competing phases and elements may have used any of our builds. Put on one zero, their energies agreed within 0.13 meV per atom in nine of ten, but about one magnetic run in fifty ended in another state."}, "notes": ["A learned potential took the relaxation's first steps, and DFT finished it. No distortion of lower symmetry was looked for, except any that an order of spins or orbitals brings, so the crystal may be unstable against one.", "The hull is built from a list of measured and predicted phases of these elements, in the same method. Most of those were relaxed by a learned potential and then loosely by DFT, which in a few left the potential's cell as it was.", "In our tests the cohesive energies of 22 transition metals missed by 0.4 eV per atom on average, and a compound carries its elements' errors in proportion.", "A label such as Ti1 counts that element's sites, in the structure's order.", "The formation energy is relative to ω-Ti (lower in r²SCAN than its usual form), O₂ molecules and N₂ molecules.", "The gap in r²SCAN is typically 20 to 30% too narrow, by our tests."], "values": {"formation_energy_eV_per_atom": -2.558, "energy_above_hull_meV_per_atom": 60, "cohesive_energy_eV_per_atom": 6.58, "band_gap_eV": 2.16, "gap_is_direct": false, "least_direct_gap_eV": 2.21, "density_g_per_cm3": 3.97, "volume_Å3_per_atom": 11.49, "magnetic_order": "none", "dimensions_of_bonding": 3, "is_polar": true, "nearest_neighbours_Å": {"Ti–N": 1.87, "Ti–O": 1.9}, "neighbours": {"Ti1": "2 N at 1.87 and 2.15 Å and 4 O (2 at 1.95, 1 at 1.98 and 1 at 2.11 Å)", "Ti2": "3 N (1 at 1.88 and 2 at 1.99 Å) and 3 O (1 at 1.90, 1 at 2.18 and 1 at 2.37 Å)", "Ti3": "4 O (1 at 1.94, 2 at 1.97 and 1 at 2.12 Å) and 2 N at 2.00 Å", "O1": "3 Ti (1 at 1.90, 1 at 1.94 and 1 at 1.98 Å)", "O2": "4 Ti (2 at 1.97, 1 at 2.11 and 1 at 2.37 Å)", "O3": "4 Ti (2 at 1.95, 1 at 2.12 and 1 at 2.18 Å)", "N1": "3 Ti (1 at 1.87, 1 at 1.88 and 1 at 2.00 Å)", "N2": "4 Ti (2 at 1.99, 1 at 2.00 and 1 at 2.15 Å)"}, "shortest_distances_of_other_pairs_Å": {"Ti–Ti": 2.86}, "lowest_mixture_of_other_formulas": [{"formula": "TiO2", "space_group": "I4_1/amd", "share_of_atoms": 0.562, "formation_energy_eV_per_atom": -3.326, "structure_is_from": "the Materials Project"}, {"formula": "Ti8N9", "space_group": "P-1", "share_of_atoms": 0.398, "formation_energy_eV_per_atom": -1.872, "structure_is_from": "our own calculations"}, {"formula": "N2", "space_group": "Pa-3", "share_of_atoms": 0.039, "formation_energy_eV_per_atom": -0.016, "structure_is_from": "the Materials Project"}], "energy_above_that_mixture_meV_per_atom": 60}, "structure": {"cell": {"a": 3.74, "b": 9.86, "c": 9.971}, "sites": [["Ti", "4a", 0, 0.1339, 0], ["Ti", "4a", 0, 0.1345, 0.3908], ["Ti", "4a", 0, 0.1946, 0.6954], ["O", "4a", 0, 0.0454, 0.8222], ["O", "4a", 0, 0.246, 0.1805], ["O", "4a", 0, 0.3139, 0.5188], ["N", "4a", 0, 0.0463, 0.5585], ["N", "4a", 0, 0.3029, 0.8645]], "relaxed_in": "r²SCAN", "before_relaxation": {"source": "a calculated one from the Materials Project", "space_group": "Cmc2_1", "cell": {"a": 3.778, "b": 9.928, "c": 10.053}, "sites": [["Ti", "4a", 0, 0.135, 0], ["Ti", "4a", 0, 0.1346, 0.3931], ["Ti", "4a", 0, 0.195, 0.6962], ["O", "4a", 0, 0.0451, 0.8229], ["O", "4a", 0, 0.246, 0.1815], ["O", "4a", 0, 0.3136, 0.5199], ["N", "4a", 0, 0.0458, 0.5604], ["N", "4a", 0, 0.3033, 0.8662]]}}, "notes_on_the_results": {"notes": ["Through their 4 O and 2 N, Ti1 and Ti3 each share edges with 6 Ti, and corners with 4 Ti (Ti–O/N–Ti 121 to 160°). Through its 3 O and 3 N, Ti2 shares edges with 6 Ti, and corners with 4 Ti (Ti–N/O–Ti 121 to 160°).", "Another structure of this formula, one from the Materials Project in space group Cm, lies 49 meV per atom below the crystal. That structure has a formation energy of −2.607 eV per atom and 11.4 Å³ per atom, and is listed with 16 atoms in its primitive cell. On its own mesh of k-points, that structure's gap is 2.0 eV in r²SCAN.", "The TiO₂ in the mixture lies 14 meV per atom below its usual form, which is in space group P4_2/mnm (COD 9001681).", "No moments survive from a start with parallel spins.", "The band gap is indirect, from Γ to a point near k = (0, 0.7, 0). The least direct gap lies at a point near k = (0, 0.33, 0). Here k is in the reciprocal axes of the conventional cell."]}, "run_times": {"relaxation_and_ground_state": ["The learned potential PET-MAD, first guess at the structure, which DFT may not use (16 atoms): 18 s on 4 vCPUs (AMD EPYC).", "r²SCAN single point, 2 runs (16 atoms): 20 s (240 k-points) and 21 s (48 k-points, spin-polarised) on 4 vCPUs (AMD EPYC).", "r²SCAN relaxation (16 atoms, 48 k-points, 9 steps): 23 s on 4 vCPUs (AMD EPYC).", "r²SCAN single point with band energies (16 atoms, 48 k-points, bands at 85 k-points): 10 s on 16 vCPUs (AMD EPYC).", "r²SCAN single point with band energies (16 atoms, 48 k-points, bands at 30 k-points): 16 s on 4 vCPUs (AMD EPYC).", "Together these used 9.2 vCPU-minutes."]}}